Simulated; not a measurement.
{"formula": "Cs2AgCl3", "space_group": "Pnma", "property": "surface energy and band edges", "of": {"face": "(1 0 0)", "termination": "Cs, with Cl at 0.59 Å beneath it as cut"}, "method": {"name": "r²SCAN+rVV10 on a slab, with HSE06 for the band edges that are marked so", "program": "dft", "known_error": "In our tests on ten faces, ionisation energies were on average 0.4 eV off in HSE06 and 0.8 in r²SCAN, and up to 1.1 and 1.7 too low (MgO), and seven faces' affinities 0.3 and 0.4 eV off on average, and up to 0.9 and 1.2; the surface energy is untested."}, "notes": ["The band edges are the crystal's own, and leave out the face's states in the gap.", "The cut breaks 13.0 Cs–Cl (3.44 to 3.48 Å) bonds per nm², for the two new faces together.", "The slab is bare and stoichiometric. A learned potential (PET-OMat) chose its cut and starting positions, from which r²SCAN+rVV10 relaxed it, with its middle held. A reconstruction may have been missed.", "The remaining notes are on the crystal's structure and ground state.", "r²SCAN+rVV10 puts Cu's and Ag's filled d levels too high, so such a compound's gap is typically 1 to 2 eV too narrow, and can close."], "values": {"surface_energy_J_per_m2": 0.3, "ionisation_energy_eV": 5.03, "electron_affinity_eV": 1.48, "ionisation_energy_hse06_eV": 5.7, "electron_affinity_hse06_eV": 1.14, "gap_at_face_eV": 3.36, "filled_surface_states_above_valence_top_eV": 0.19, "tensile_surface_stress_averaged_over_directions_N_per_m": 0.1, "outer_atoms_move_out_from_slab_middle_A": {"Cs": -0.23}}, "structure": {"cell": {"a": 13.087, "b": 4.513, "c": 13.685}, "sites": [["Cs", "4c", 0.0127, 0.25, 0.173], ["Cs", "4c", 0.1732, 0.25, 0.5188], ["Ag", "4c", 0.2544, 0.25, 0.8005], ["Cl", "4c", 0.137, 0.25, 0.951], ["Cl", "4c", 0.2765, 0.25, 0.2106], ["Cl", "4c", 0.4421, 0.25, 0.8595]], "relaxed_in": "r²SCAN+rVV10", "starting_structure": "a measured one from the Crystallography Open Database", "slab": {"atoms": 48, "thickness_A": 26.2, "surface_cell": {"a": 4.51, "b": 13.68, "gamma": 90.0}}}, "ground_state": {"method": "r²SCAN+rVV10", "program": "dft", "energy_above_hull_meV_per_atom": 6, "magnetic_order": "none"}, "run_times": {"this_property": ["The learned potential PET-OMat, first guess at the structure, which DFT may not use (24 atoms): 8 s on 4 vCPUs (Intel Xeon).", "The learned potential PET-OMat, screening and relaxations of candidate slabs, 3 runs (at most 128 atoms): from 42 s (1 face) to 7.0 min (13 faces) on 16 vCPUs (AMD EPYC), summing to 8.8 min.", "r²SCAN+rVV10 relaxation in a fixed cell, 7 runs (cell with vacuum): from 22 s (24 atoms, 8 k-points, 5 steps) to 2.4 min (120 atoms, 2 k-points, 7 steps) on 16 vCPUs (AMD EPYC), summing to 7.0 min.", "r²SCAN+rVV10 single point, 9 runs: from 11 s (24 atoms, 28 k-points) to 1.9 min (120 atoms, 4 k-points, cell with vacuum) on 16 vCPUs (AMD EPYC), summing to 5.7 min.", "r²SCAN+rVV10 single point, 4 runs (24 atoms): from 17 s (3 k-points, cell with vacuum) to 28 s (20 k-points) on 4 vCPUs (AMD EPYC), summing to 93 s.", "r²SCAN+rVV10 single point with band energies, 3 runs (cell with vacuum): from 52 s (48 atoms, 10 k-points, bands at 18 k-points) to 6.4 min (120 atoms, 4 k-points, bands at 12 k-points) on 16 vCPUs (AMD EPYC), summing to 8.2 min.", "r²SCAN+rVV10 single point with band energies, 2 runs (24 atoms, bands at 1 k-point): 14 s (6 k-points) and 19 s (12 k-points) on 4 vCPUs (AMD EPYC).", "HSE06 single point (24 atoms, 6 k-points): 17 s on 32 vCPUs (AMD EPYC).", "HSE06 single point, 3 runs (cell with vacuum): from 28 s (24 atoms, 3 k-points) to 1.7 min (72 atoms, 1 k-point) on 16 vCPUs, summing to 2.7 min.", "Together these used 8.9 vCPU-hours.", "These runs were for 4 cuts of its faces together."]}}